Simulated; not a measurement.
{"formula": "Ni5CuGe2", "space_group": "Pbam", "property": "optical response and colour of a metal", "method": {"name": "r²SCAN", "program": "dft", "known_error": "In our tests on 21 metals, its reflectance near 633 nm missed the measured one by 4 percentage points in the median, but by 19 to 28 in copper, TiN and AuAl₂, and in an earlier test by 38 in VN."}, "notes": ["The spectrum is that of independent particles, without local fields or spin–orbit coupling. The free electrons' damping isn't calculated, but taken as 0.1 eV. The transitions between bands are smeared by 0.1 eV, and their lifetimes, which would smooth peaks and dips, are left out.", "A reflectance is a flat surface's at normal incidence, and the colour is that of its mirror reflection in daylight. They and ε are means over polarisations. The film is free-standing and has that mean ε, and the sunlight is AM1.5G. The sphere is far smaller than the wavelength, and a value for a range is a mean over photon energy.", "The lowest plasmon is taken as the first energy at which ε₁ rises through zero with an ε₂ under 2, or under 5 if that zero is sharp. The strongest peak of energy loss can lie far higher. Over 8 eV ε₁ often grazes zero, so the plasmon can be many eV wide, and another zero could have counted. Its energy hasn't been tested against measurement."], "values": {"unscreened_plasma_energy_of_free_electrons_eV": 3.49, "least_unscreened_plasma_energy_over_polarisations_eV": 3.25, "polarisation_of_plasmon_and_onset": "along a", "lowest_plasmon_eV": 18.46, "interband_onset_eV": null, "reflectance_percent": {"450 nm": 54, "550 nm": 61, "633 nm": 67, "650 nm": 68}, "permittivity_at_633_nm": {"ε1": -12, "ε2": 22}, "interband_ε2": {"0.5 eV": 17, "0.75 eV": 31, "1 eV": 64, "1.25 eV": 67, "1.5 eV": 45, "2 eV": 20, "3 eV": 9.9, "5 eV": 10}, "plasmonic_quality_−ε1/ε2_at_633_nm": 0.55, "colour_CIELAB": {"L*": 83, "a*": 1, "b*": 7, "C*": 8}, "sunlight_absorbed_by_an_opaque_piece_percent": 36, "daylight_through_a_10_nm_film_percent": 24, "width_of_hyperbolic_range_eV": 0.0, "absorption_of_a_small_sphere_in_water_um2_per_um3": {"400 to 700 nm": 19, "700 to 1350 nm": 2.8}, "mean_interband_ε2_from_800_to_2500_nm": 48}, "structure": {"cell": {"a": 5.005, "b": 9.987, "c": 3.584}, "sites": [["Ni", "2a", 0, 0, 0], ["Ni", "4g", 0.0182, 0.2513, 0], ["Ni", "4h", 0.2384, 0.6216, 0.5], ["Cu", "2c", 0, 0.5, 0], ["Ge", "4h", 0.2302, 0.8691, 0.5]], "relaxed_in": "r²SCAN", "starting_structure": "a calculated one from the Alexandria database"}, "ground_state": {"method": "r²SCAN", "program": "dft", "energy_above_hull_meV_per_atom": 19, "magnetic_order": "none"}, "notes_on_the_results": {"notes": ["The free electrons' plasma energy is 3.49 eV (3.8 along a, 3.4 along b and 3.2 along c). The plasmon is given for light polarised along a, where the crystal conducts best. That polarisation's ε₁ first rises through zero at 0.53 eV, but with an ε₂ of 29 that is too damped to count as a plasmon. The lowest zero that is sharp, or has little loss, is the plasmon at 18.46 eV.", "Up to 8 eV, the mean ε₂ of the transitions between bands has local peaks of 72 at 1.2 eV and 10 at 5.0 eV. For light polarised along a, the ε₂ of the transitions between bands is already over 1 at 0.3 eV, the lowest energy that is looked at, so no onset is given. A clear window, in which it stays under 1 just above the plasmon, is looked for only where the plasmon lies under 5 eV.", "At 633 nm, depending on the polarisation, it reflects 68% along a, 68% along b and 65% along c, a contrast of 3 points.", "The absorption of a small sphere of it in water has no strong, clear peak between 0.5 and 5 eV, but rises to 45 μm² per μm³ by 5 eV. The sphere's plasmon needs ε₁ near −3.5 and a small ε₂.", "From 5.30 eV to 5.80 eV, ε₁ is negative for one polarisation and positive for another, and that is the widest of several such stretches. But to count as hyperbolic it has to be larger in size than ε₂ in both, and no such range is 0.05 eV wide. Within that stretch it comes nearest at 5.48 eV, where ε is −0.30 + 9.0i along a, 0.21 + 9.1i along b and 0.37 + 8.9i along c."]}, "run_times": {"this_property": ["r²SCAN single point with independent-particle optics (16 atoms, 324 k-points, 162-point k-mesh for the optics, 249 bands, k·p interpolation between the k-points): 5.5 min on 4 vCPUs (Intel Xeon)."]}}